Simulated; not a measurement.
{"formula": "ScCo2RhB", "space_group": "P4/mmm", "property": "optical response and colour of a metal", "method": {"name": "r²SCAN", "program": "dft", "known_error": "In our tests on 21 metals, its reflectance near 633 nm missed the measured one by 4 percentage points in the median, but by 19 to 28 in copper, TiN and AuAl₂, and in an earlier test by 38 in VN."}, "notes": ["The spectrum is that of independent particles, without local fields or spin–orbit coupling. The free electrons' damping isn't calculated, but taken as 0.1 eV. The transitions between bands are smeared by 0.1 eV, and their lifetimes, which would smooth peaks and dips, are left out.", "A reflectance is a flat surface's at normal incidence, and the colour is that of its mirror reflection in daylight. They and ε are means over polarisations. The film is free-standing and has that mean ε, and the sunlight is AM1.5G. The sphere is far smaller than the wavelength, and a value for a range is a mean over photon energy.", "These are the figures of the magnetic order that is given, and can change much with that order. The plasma energy and colour can be far off if the moments are false.", "The lowest plasmon is taken as the first energy at which ε₁ rises through zero with an ε₂ under 2, or under 5 if that zero is sharp. The strongest peak of energy loss can lie far higher. Over 8 eV ε₁ often grazes zero, so the plasmon can be many eV wide, and another zero could have counted. Its energy hasn't been tested against measurement.", "The remaining notes are on the crystal's structure and ground state.", "r²SCAN puts the magnetic metals Cr, Fe and Co too low in energy beside many of their compounds, so one that has been made can seem unstable, most of all where that element is among its competing phases.", "r²SCAN can give a metal moments that are too large, or that the real one lacks, and can choose the wrong order."], "structure": {"cell": {"a": 3.895, "c": 4.061}, "sites": [["Sc", "1a", 0, 0, 0], ["Co", "2e", 0, 0.5, 0.5], ["Rh", "1c", 0.5, 0.5, 0], ["B", "1d", 0.5, 0.5, 0.5]], "relaxed_in": "r²SCAN", "starting_structure": "a calculated one from the Alexandria database"}, "values": {"unscreened_plasma_energy_of_free_electrons_eV": 2.18, "least_unscreened_plasma_energy_over_polarisations_eV": 1.68, "polarisation_of_plasmon_and_onset": "across c", "lowest_plasmon_eV": 14.99, "interband_onset_eV": null, "reflectance_percent": {"450 nm": 50, "550 nm": 52, "633 nm": 57, "650 nm": 59}, "permittivity_at_633_nm": {"ε1": 0.0, "ε2": 26}, "interband_ε2": {"0.5 eV": 27, "0.75 eV": 31, "1 eV": 26, "1.25 eV": 27, "1.5 eV": 30, "2 eV": 24, "3 eV": 17, "5 eV": 8.1}, "plasmonic_quality_−ε1/ε2_at_633_nm": 0.0, "colour_CIELAB": {"L*": 78, "a*": 2, "b*": 3, "C*": 4}, "sunlight_absorbed_by_an_opaque_piece_percent": 46, "daylight_through_a_10_nm_film_percent": 22, "width_of_hyperbolic_range_eV": 0.0, "absorption_of_a_small_sphere_in_water_um2_per_um3": {"400 to 700 nm": 12, "700 to 1350 nm": 3.3}, "mean_interband_ε2_from_800_to_2500_nm": 28}, "ground_state": {"method": "r²SCAN", "program": "dft", "energy_above_hull_meV_per_atom": 118, "magnetic_order": "antiferromagnetic"}, "notes_on_the_results": {"notes": ["The free electrons' plasma energy is 2.18 eV (2.4 across c and 1.7 along c). The plasmon is given for light polarised across c, where the crystal conducts best. That polarisation's ε₁ first rises through zero at 0.36 eV, but with an ε₂ of 34 that is too damped to count as a plasmon. The lowest zero that is sharp, or has little loss, is the plasmon at 14.99 eV.", "Up to 8 eV, the mean ε₂ of the transitions between bands has local peaks of 31 at 0.8 eV and 33 at 1.7 eV. For light polarised across c, the ε₂ of the transitions between bands is already over 1 at 0.3 eV, the lowest energy that is looked at, so no onset is given. A clear window, in which it stays under 1 just above the plasmon, is looked for only where the plasmon lies under 5 eV.", "At 633 nm, by axis, ε is 0.66 + 22i across c and −1.3 + 34i along c. Depending on the polarisation, it reflects 55% across c and 62% along c, a contrast of 7 points.", "The absorption of a small sphere of it in water has no strong, clear peak between 0.5 and 5 eV, but rises to 66 μm² per μm³ by 5 eV. The sphere's plasmon needs ε₁ near −3.5 and a small ε₂.", "From 1.93 eV to 2.42 eV, ε₁ is negative for one polarisation and positive for another, and that is the widest of several such stretches. But to count as hyperbolic it has to be larger in size than ε₂ in both, and no such range is 0.05 eV wide. Within that stretch it comes nearest at 2.24 eV, where ε is 4.9 + 19i across c and −4.1 + 22i along c."]}, "run_times": {"this_property": ["r²SCAN single point with independent-particle optics (10 atoms, 726 k-points, 363-point k-mesh for the optics, 147 bands, k·p interpolation between the k-points, spin-polarised): 5.3 min on 4 vCPUs (Intel Xeon)."]}}